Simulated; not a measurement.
{"formula": "PbZnVO4(OH)", "space_group": "Pnma", "property": "elastic stiffness", "method": {"name": "r²SCAN, from the stresses under strains of about 1% with the atoms relaxed, at 0 K", "program": "dft", "known_error": "In our tests of r²SCAN on semiconductors and insulators without moments, the bulk modulus was typically 6% from the measured one (167 crystals), and the shear modulus 4%, mostly too high (57)."}, "notes": ["The constants are the independent ones, in Voigt's notation, with x along a and y in the plane of a and b.", "The first three moduli are a polycrystal's, as Hill's means of Reuss's and Voigt's bounds, and they give the sound speeds and the Debye temperature. The hydrostatic bulk modulus is a single crystal's, in the limit of zero pressure. The minimum conductivity is Cahill's estimate of what vibrations alone would carry in the same solid fully disordered, at high temperature, and isn't the crystal's.", "An elastically stable crystal can still have unstable vibrations.", "The values leave out spin–orbit coupling.", "The remaining notes are on the crystal's structure and ground state.", "In our tests on thirteen oxides of pentavalent V, the gap in r²SCAN was from 13% narrower than the measured one to 30% wider, and more often wider."], "values": {"bulk_modulus_GPa": 86.9, "shear_modulus_GPa": 37.9, "young_modulus_GPa": 99.4, "poisson_ratio": 0.31, "elastically_stable": true, "elastic_constants_GPa": {"C11": 122, "C12": 57.5, "C13": 54.3, "C22": 143, "C23": 60.8, "C33": 181, "C44": 28.2, "C55": 35.3, "C66": 39.2}, "density_g_per_cm3": 6.21, "hydrostatic_bulk_modulus_GPa": 85.7, "bulk_modulus_bounds_GPa": [85.7, 88.0], "shear_modulus_bounds_GPa": [37.1, 38.8], "universal_anisotropy_index": 0.26, "bulk_over_shear_modulus": 2.29, "young_moduli_along_x_y_z_GPa": [93.0, 108, 147], "linear_compressibilities_along_x_y_z_per_TPa": [5.25, 3.73, 2.69], "longitudinal_sound_speed_km_per_s": 4.7, "transverse_sound_speed_km_per_s": 2.47, "mean_sound_speed_km_per_s": 2.76, "debye_temperature_K": 359, "minimum_lattice_thermal_conductivity_W_per_m_K": 1.0}, "measured": ["Measured: density 6 g/cm³ (descloizite).", "Measured: density 6.2 g/cm³ (descloizite).", "Measured: density 6.2 g/cm³ (descloizite, from specific gravity)."], "structure": {"cell": {"a": 7.584, "b": 6.064, "c": 9.406}, "sites": [["Pb", "4c", 0.1295, 0.25, 0.3257], ["Zn", "4a", 0, 0, 0], ["V", "4c", 0.1344, 0.25, 0.6895], ["O", "4c", 0.1457, 0.25, 0.0681], ["O", "4c", 0.3127, 0.25, 0.5733], ["O", "4c", 0.4562, 0.25, 0.9146], ["O", "8d", 0.1261, 0.0114, 0.7925], ["H", "4c", 0.2584, 0.25, 0.0169]], "relaxed_in": "r²SCAN", "starting_structure": "a calculated one from the Materials Project"}, "ground_state": {"method": "r²SCAN", "program": "dft", "energy_above_hull_meV_per_atom": 0, "magnetic_order": "none"}, "run_times": {"this_property": ["r²SCAN relaxation in a fixed cell for the elastic constants, 7 runs (36 atoms, 54 k-points): from 16 s (3 steps) to 43 s (6 steps) on 16 vCPUs, summing to 4.0 min."]}}